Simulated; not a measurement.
{"formula": "Al", "space_group": "Fm-3m", "property": "sound speeds, the Debye temperature, and rough estimates of the thermal conductivity", "method": {"name": "Christoffel's equation for sound, starting from the crystal as relaxed in vdW-DF3-opt2", "program": "VASP 6.6.1", "run_in": "vdW-DF3-opt2", "by_quantity": ["Debye temperature, longitudinal speed of sound, transverse speed of sound: vdW-DF3-opt2, from the elastic constants"], "in_general": "The elastic constants, from strained cells in the ground state's own method, give the speeds and the Debye temperature. Cahill's model gives the conductivity of a glass, and Slack's formula a rough one for the crystal, with no scattering calculated and the anharmonicity guessed from Poisson's ratio. In our test on 51 measured crystals, with r²SCAN's elastic constants, Slack's was typically off by a factor of 2.6, either way. The ground state's own program gives the stresses. Our own scripts fit the elastic constants to them, and apply the published formulas."}, "values": {"longitudinal_sound_speed_of_a_polycrystal_in_km/s": 6.47, "shear_sound_speed_of_a_polycrystal_in_km/s": 3.22, "Debye_mean_of_the_sound_speeds_in_km/s": 3.61, "highest_sound_speed_in_any_direction_in_km/s": 6.55, "lowest_sound_speed_in_any_direction_in_km/s": 3.05, "acoustic_impedance_of_a_polycrystal_in_MRayl": 17.7, "Debye_temperature_from_the_elastic_constants_in_K": 423, "least_lattice_thermal_conductivity_at_300_K_by_Cahill's_model_in_W/(m_K)": 0.96, "lattice_thermal_conductivity_at_300_K_by_Slack's_formula_in_W/(m_K)": null}, "structure": {"cell": {"a": 4.033}, "sites": [["Al", "4a", 0, 0, 0]], "relaxed_in": "vdW-DF3-opt2", "starting_structure": "a measured one from the Crystallography Open Database"}, "notes_on_the_results": {"notes": ["Sound, from the elastic constants by VASP's vdW-DF3-opt2: in a polycrystal 6.47 km/s lengthwise and 3.22 in shear, from a bulk modulus of 76.7 GPa, a shear modulus of 28.3 GPa and a density of 2.73 g/cm³. Its acoustic impedance is 17.7 MRayl.", "The three waves' speeds in km/s are 6.36, 3.34 and 3.34 along a. Over all directions they range from 3.05 to 6.55.", "Debye temperature: 423 K, from a mean speed of 3.61 km/s, which is over the single crystal's directions and weights the slowest waves most.", "Cahill's model gives 0.96 W/(m K) at 300 K for the conductivity that its lattice would have as a glass, which is roughly the least that it could have.", "In vdW-DF3-opt2 it is a metal, whose electrons carry and scatter heat, so Slack's estimate is left out."]}, "run_times": {"this_calculation": ["The learned potential PET-OMat, finite-difference Hessian to precondition DFT's relaxation, 2 runs (1 atom): 1 s each on 4 vCPUs (AMD EPYC).", "VASP, vdW-DF3-opt2 relaxation in a fixed cell for the elastic constants, 2 runs (1 atom, 29×29×29 k-mesh, 1 step): 29 to 38 s each on 16 vCPUs.", "Together these used 18 vCPU-minutes."]}}